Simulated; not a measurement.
{"formula": "Na2Ti6O13", "space_group": "C2/m", "property": "relaxed structure and formation energy", "method": {"name": "r²SCAN", "program": "dft", "known_error": "On oxides and halides in our tests, it missed measured formation enthalpies by 0.07 eV per atom and volumes by 1% on average. Its competing phases and elements may have used one too. Put on one zero, their energies agreed within 0.13 meV per atom in nine of ten, but about one magnetic run in fifty ended in another state."}, "notes": ["A learned potential took the relaxation's first steps, and DFT finished it. No distortion of lower symmetry was looked for, except any that an order of spins or orbitals brings, so the crystal may be unstable against one.", "The hull is built from a list of measured and predicted phases of these elements, in the same method. Most of those were relaxed by a learned potential and then loosely by DFT, which in a few left the potential's cell as it was.", "In our tests the cohesive energies of 22 transition metals missed by 0.4 eV per atom on average, and a compound carries its elements' errors in proportion.", "A label such as Ti1 counts that element's sites, in the structure's order.", "The formation energy is relative to bcc Na, ω-Ti (lower in r²SCAN than its usual form) and O₂ molecules.", "Our list of phases has no other structure of this formula, so none was compared.", "In a wide-gap oxide of Ti, V, Nb, Ta, Mo or W, the gap in r²SCAN is typically 0 to 15% below the measured edge of absorption, by our tests."], "structure": {"cell": {"a": 15.103, "b": 3.727, "c": 9.204, "beta": 98.97}, "sites": [["Na", "4i", 0.4618, 0, 0.2667], ["Ti", "4i", 0.1148, 0, 0.0956], ["Ti", "4i", 0.1655, 0, 0.4356], ["Ti", "4i", 0.227, 0, 0.7696], ["O", "2a", 0, 0, 0], ["O", "4i", 0.0699, 0, 0.2917], ["O", "4i", 0.1262, 0, 0.6141], ["O", "4i", 0.1625, 0, 0.9127], ["O", "4i", 0.2407, 0, 0.2464], ["O", "4i", 0.2974, 0, 0.571], ["O", "4i", 0.3557, 0, 0.8819]], "relaxed_in": "r²SCAN", "before_relaxation": {"source": "a measured one from the Crystallography Open Database", "space_group": "C2/m", "cell": {"a": 15.11, "b": 3.744, "c": 9.169, "beta": 98.98}, "sites": [["Na", "4i", 0.4611, 0, 0.2658], ["Ti", "4i", 0.1144, 0, 0.0973], ["Ti", "4i", 0.1663, 0, 0.4364], ["Ti", "4i", 0.228, 0, 0.7709], ["O", "2a", 0, 0, 0], ["O", "4i", 0.0705, 0, 0.2924], ["O", "4i", 0.1266, 0, 0.6141], ["O", "4i", 0.1637, 0, 0.9132], ["O", "4i", 0.24, 0, 0.2447], ["O", "4i", 0.297, 0, 0.5713], ["O", "4i", 0.3567, 0, 0.883]]}}, "values": {"formation_energy_eV_per_atom": -3.157, "energy_above_hull_meV_per_atom": 0, "cohesive_energy_eV_per_atom": 6.36, "band_gap_eV": 3.46, "gap_is_direct": true, "least_direct_gap_eV": 3.46, "density_g_per_cm3": 3.51, "volume_Å3_per_atom": 12.18, "magnetic_order": "none", "dimensions_of_bonding": 3, "is_polar": false, "nearest_neighbours_Å": {"Ti–O": 1.76, "Na–O": 2.46}, "neighbours": {"Na": "10 O (4 at 2.46 to 2.63 and 6 at 2.96 to 3.31 Å) [2 more O at 3.65 to 3.71 Å]", "Ti1, Ti2 and Ti3": "6 O at 1.76 to 2.25 Å [TiO₆ octahedron, uneven bonds, angles 76 to 109°]", "O1": "2 Ti at 1.82 Å (180° apart) and 4 Na at 3.21 Å", "O2": "2 Ti at 1.80 and 2.02 Å (108° apart) and 2 Na at 2.46 Å", "O3": "2 Ti at 1.83 and 1.92 Å (110° apart) and 2 Na at 2.63 Å", "O4": "2 Ti at 1.76 and 1.93 Å (168° apart) and 2 Na at 2.96 Å", "O5": "4 Ti (2 at 1.94, 1 at 2.17 and 1 at 2.22 Å, the nearest two 148° apart)", "O6": "4 Ti (2 at 1.95, 1 at 2.18 and 1 at 2.25 Å)", "O7": "3 Ti (2 at 1.92 and 1 at 2.06 Å)"}, "shortest_distances_of_other_pairs_Å": {"Ti–Ti": 3.07, "Na–Ti": 3.38, "Na–Na": 3.73}, "lowest_mixture_of_other_formulas": [{"formula": "TiO2", "space_group": "I4_1/amd", "share_of_atoms": 0.5, "formation_energy_eV_per_atom": -3.326, "structure_is_from": "the Materials Project"}, {"formula": "Na4Ti5O12", "space_group": "P-3", "share_of_atoms": 0.5, "formation_energy_eV_per_atom": -2.984, "structure_is_from": "the Materials Project"}], "energy_above_that_mixture_meV_per_atom": -2}, "measured": ["Measured at an unlisted temperature: a = 15.110 Å, b = 3.744 Å, c = 9.169 Å and β = 98.98° (Kataoka et al., Chemistry of Materials, 2011; COD 4000748). The relaxed volume is 0.1% smaller. In the measured cell, the relaxed fractional coordinates put every atom within 0.02 Å of its measured place.", "The measured enthalpy of formation is −3.12 eV per atom, at 298 K, by solution calorimetry, taken here to be of the form with space group C2/m (Bennington and Brown, Bureau of Mines Report of Investigations 7778, 1973).", "The measured heat capacity is 18.92 J/(K·mol of atoms), at 298 K, by calorimetry (assessed by Ferrante, Bureau of Mines Report of Investigations 9018, 1986).", "The measured standard entropy is 18.98 J/(K·mol of atoms), at 298 K, from low-temperature heat capacities (quoted by Ferrante, Bureau of Mines Report of Investigations 9018, 1986).", "A measured enthalpy of formation is usually for about 298 K, and from the elements in their standard states. It includes zero-point motion and the heat that the compound and its elements take up from 0 K, which a calculated formation energy leaves out.", "Measured: band gap 3.5 eV (powder).", "Measured: formation enthalpy -6320 kJ/mol (powder, 298.15 K, hydrofluoric acid solution calorimetry).", "Measured: volume 12.20 Å³/atom (diffraction)."], "notes_on_the_results": {"notes": ["Through its 10 O, Na shares faces with 2 Na and 4 Ti, edges with 1 Na and 2 Ti, and corners with 2 Na and 7 Ti. Through its 6 O, Ti1 shares faces with 2 Na, edges with 2 Na and 3 Ti, and corners with 1 Na and 4 Ti (Ti–O–Ti 152 to 180°). Through its 6 O, Ti2 shares edges with 6 Ti, and corners with 5 Na and 2 Ti (Ti–O–Ti 146°). Through its 6 O, Ti3 shares faces with 2 Na, edges with 5 Ti, and corners with 1 Na and 3 Ti (Ti–O–Ti 148 to 168°).", "The TiO₂ in the mixture lies 14 meV per atom below its usual form, which is in space group P4_2/mnm (COD 9001681).", "The relaxed crystal is itself among the listed phases, one from the Materials Project, and the Materials Project or the COD lists a sample in its space group.", "No moments survive from a start with parallel spins.", "The band gap is direct, at a point near k = (1, 0.34, 0). The valence bands are as high at a point near k = (0.38, 0.42, −0.2), to within 0.01 eV. Here k is in the reciprocal axes of the conventional cell."]}, "run_times": {"relaxation_and_ground_state": ["r²SCAN single point (21 atoms, 48 k-points, spin-polarised): 14 s on 4 vCPUs (AMD EPYC 9R45).", "r²SCAN single point (21 atoms, 150 k-points): 9 s on 16 vCPUs (Intel Xeon).", "r²SCAN relaxation (21 atoms, 48 k-points, 6 steps): 33 s on 4 vCPUs (Intel Xeon Platinum 8488C).", "r²SCAN single point with band energies, 2 runs (21 atoms, 48 k-points): 7 s (bands at 32 k-points) and 9 s (bands at 90 k-points) on 16 vCPUs (AMD EPYC).", "Together these used 9.8 vCPU-minutes."]}}